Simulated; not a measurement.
{"material": "amorphous As₂₂Se₆₁Te₁₇", "nominal_atomic_percent": {"As": 22.0, "Se": 61.0, "Te": 17.0}, "how_its_cells_were_made": "A learned potential (a NEP) cooled 6 melts of about 100 atoms (starting temperature 1200 K) at 0.7 K/ps, under 0.3 GPa, and another, PET-MAD, annealed them. VASP, in r²SCAN+rVV10 without spin, then relaxed each glass's atoms and volume at 0 K. The melts were cooled under a load, which was chosen to bring six trial glasses near their measured densities. So fast a quench leaves more disorder than a real glass has, and the composition may really crystallise or unmix.", "cell": "Number 6 of 6. One cell's values scatter about the glass's.", "atoms_in_the_cell": {"As": 22, "Se": 61, "Te": 17}, "structure": {"method": "A learned potential's quench, last relaxed in r²SCAN+rVV10 by our DFT code.", "cubic_cell_side_angstrom": 14.455, "positions_angstrom": {"As": [[7.99, 4.21, 6.66], [0.6, 0.01, 8.01], [8.74, 11.6, 0.71], [10.68, 9.64, 6.47], [9.15, 5.92, 9.79], [13.94, 6.39, 3.7], [3.28, 4.95, 9.92], [1.92, 11.15, 0.55], [5.28, 6.29, 12.44], [10.89, 3.06, 5.37], [0.89, 14.21, 1.54], [0.49, 2.96, 3.61], [9.07, 6.02, 13.16], [7.33, 10.19, 5.43], [7.44, 6.54, 3.54], [0.83, 10.95, 9.62], [4.44, 12.5, 13.95], [14.18, 9.34, 6.07], [11.61, 5.52, 0.89], [8.35, 10.78, 9.21], [10.89, 13.65, 2.26], [11.37, 1.95, 0.71]], "Se": [[8.53, 2.57, 4.99], [8.08, 7.35, 11.44], [1.96, 8.79, 0.26], [2.19, 12.69, 7.66], [11.36, 5.85, 12.25], [13.39, 13.3, 6.7], [3.76, 10.03, 5.91], [5.87, 1.65, 1.07], [11.49, 1.64, 7.33], [2.71, 2.68, 10.57], [8.87, 13.99, 0.93], [4.26, 8.21, 11.42], [13.98, 3.75, 6.5], [6.41, 12.09, 9.31], [7.08, 11.95, 3.74], [4.23, 8.07, 0.65], [13.92, 11.1, 0.88], [13.08, 7.25, 1.61], [13.78, 14.13, 3.38], [6.19, 8.75, 3.5], [9.65, 11.05, 12.95], [7.04, 8.84, 8.57], [10.26, 5.21, 6.26], [10.21, 4.76, 2.74], [1.49, 5.14, 3.15], [1.48, 8.69, 8.91], [6.72, 12.8, 13.29], [12.96, 7.47, 6.9], [3.26, 4.32, 7.64], [1.79, 2.28, 5.55], [3.12, 14.36, 13.04], [5.71, 9.77, 0.19], [11.18, 1.8, 12.74], [13.12, 3.63, 0.85], [13.92, 0.47, 14.21], [10.8, 11.28, 2.04], [3.92, 8.39, 4.26], [12.33, 10.5, 4.96], [4.9, 0.16, 6.47], [2.68, 11.23, 11.12], [9.24, 8.96, 4.64], [7.83, 13.96, 4.69], [11.75, 10.9, 9.54], [10.2, 13.94, 4.6], [4.26, 13.44, 1.73], [5.64, 4.83, 10.52], [0.74, 8.44, 4.03], [10.87, 9.23, 13.75], [6.44, 5.51, 1.63], [8.16, 0.97, 8.34], [8.64, 7.29, 7.85], [13.91, 3.29, 9.96], [9.23, 11.58, 7.01], [3.15, 11.49, 2.63], [11.24, 6.99, 10.19], [9.33, 3.3, 1.13], [9.29, 7.83, 0.33], [14.21, 13.92, 10.28], [0.06, 5.49, 9.78], [1.95, 1.92, 1.93], [2.93, 5.63, 13.05]], "Te": [[11.37, 2.94, 9.48], [5.45, 3.39, 3.05], [5.87, 10.23, 12.01], [3.79, 1.02, 4.3], [0.77, 5.77, 7.2], [3.92, 8.91, 8.24], [0.82, 12.71, 5.06], [5.92, 2.1, 7.81], [13.35, 9.88, 11.23], [7.71, 14.34, 10.65], [8.75, 2.3, 12.07], [5.86, 2.86, 13.31], [2.96, 3.1, 13.1], [11.71, 13.43, 10.1], [3.3, 13.65, 10.57], [13.46, 12.46, 13.27], [5.98, 5.57, 5.52]]}}, "density": {"method": "The volume that VASP's r²SCAN+rVV10 gave after the learned potential's quench.", "known_error": "It was about 4% under the measured density in 32 chalcogenide glasses and films.", "g_per_cm3": 4.75}, "thermal_conductivity": {"method": "Calculated by the harmonic theory of Allen and Feldman, in r²SCAN+rVV10 without spin, by our plane-wave PAW DFT code. That relaxed the cell's atoms again at its volume, to 0.003 eV/Å, and found its force constants by perturbation theory, at 300 eV and Γ. They were interpolated to 4×4×4 wavevectors. The long-ranged forces of the Born charges are left out in this cell, where the filled and empty levels at that k-point, which may be a defect's, lie within 0.5 eV, and the levels there are smeared by 0.05 eV. A mode's diffusivity sums its couplings to the others by the heat flux, and we gave that sum's delta function a Gaussian's standard deviation of 0.33 meV, which is four spacings of the lower half of the modes. The modes have Bose–Einstein statistics, and the structure is frozen at every temperature. Anharmonicity, the long free paths of sound waves, any electrons' heat and a film's interfaces are left out.", "known_error": "It usually reads low, and it failed its check on changes. For about 35 chalcogenide glasses and films at room temperature, it gave a median of about 0.75 of the measured value, and 0.6 to 1.15 for eight in ten. Most bulk selenides read about 0.7, as did Ge₂Sb₂Te₅, the best-measured film, while one laboratory's films and two Te-rich glasses mostly read high. It followed the changes among bulk Ge–Ga–Se glasses, but among like tellurides it did worse than assuming none. Other temperatures are unchecked, and many such glasses soften or crystallise below 600 K.", "at_300_k_w_per_m_k": 0.147, "along_x_y_and_z_at_300_k_w_per_m_k": [0.146, 0.145, 0.151], "by_temperature_w_per_m_k": {"100 K": 0.136, "150 K": 0.142, "200 K": 0.145, "250 K": 0.146, "300 K": 0.147, "400 K": 0.148, "500 K": 0.148, "600 K": 0.148}}, "run_times": ["r²SCAN+rVV10 relaxation, perturbation theory and Allen–Feldman sums in our DFT code (100 atoms): 805 s on 16 vCPUs (AMD EPYC)."]}